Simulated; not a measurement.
{"material": "amorphous Ge₂₈S₅₆Se₁₆", "family": "infrared chalcogenide glasses", "design": {"base": "S", "second": "Ge", "second_percent": 28, "third": "Se", "third_percent": 16, "fourth": null, "fourth_percent": 0}, "nominal_atomic_percent": {"Ge": 28.0, "S": 56.0, "Se": 16.0}, "method": "One cell of this glass, which learned potentials quenched from the melt and DFT then relaxed. One cell's values scatter about the glass's. The melts were cooled under a load, which was chosen to bring six trial glasses near their measured densities. So fast a quench leaves more disorder than a real glass has, and the composition may really crystallise or unmix. VASP then calculated the cells in r²SCAN+rVV10 at one k-point, without spin. A learned potential proposes how the ions follow a strain or a field, and directions in which it slides are pinned. That can leave one cell's modulus a fifth too high. The moduli are Voigt's averages, an upper bound. Neighbours are counted within 0.4 Å of the sum of their covalent radii but not across four-membered rings, and their means are over the atoms. The mean bond length averages each kind of bond's median. The formation energy is from the elements' crystals and molecules, with no correction. The electrons' responses are plain r²SCAN's. The spectrum is of independent electrons on a finer mesh, with the empty bands raised by HSE06's shift. Tauc's line is fitted where α is 100,000 to 400,000 per cm. The index is at 1550 nm, from that spectrum alone. The index leaves out the defects' absorption, below the Tauc gap or under 0.25 eV in r²SCAN. A nearly gapless cell's index can be a fifth from the others'.", "check_against_measurements": {"summary": "Against measurements on chalcogenide films and glasses, this method's mean error, and its root-mean-square error in a change, were: density 3% low and 4% (32 cases, and 1 with no value); Young's modulus 14% low and 20% (32 cases); index 7% high and 11% (18 cases); dielectric constant κ 4% high and 24% (8 cases, and 2 with no value); Tauc gap 22% low and 29% (27 cases). Over amorphous materials of all sorts, they were 1% high and 2% for 50 bond lengths, and 1% high and 13% for 53 coordination numbers. Between like materials the Tauc gap did no better than predicting no change. There were too few cases to judge dielectric constant κ. No formation energy or thermal conductivity was compared.", "properties": {"density": {"bar": "met", "least_change_taken_as_resolved": "10%"}, "Young's modulus": {"bar": "missed, with an error in a change of 20%, against a bar of 13% and 44% for predicting no change", "least_change_taken_as_resolved": "22%"}, "refractive index": {"bar": "missed, with an error in a change of 11%, against a bar of 3.5% and 22% for predicting no change", "least_change_taken_as_resolved": "13%"}, "mean bond length": {"bar": "missed, with an error in a change of 2.7% among films, against a bar of 2% and 22% for predicting no change", "least_change_taken_as_resolved": "4%"}, "mean coordination number": {"bar": "missed, with an error in a change of 13% (15% among films), against a bar of 10% and 69% for predicting no change", "least_change_taken_as_resolved": "17%"}}, "failed": {"Tauc gap, between like materials": "an error in a change of 29%, against a bar of 9% and 24% for predicting no change"}}, "atoms_in_the_cell": {"Ge": 28, "S": 56, "Se": 16}, "density_g_per_cm3": 2.777, "youngs_modulus_gpa": 9.06, "mean_coordination": 2.56, "mean_bond_length_angstrom": 2.25, "formation_energy_ev_per_atom": -0.212, "static_dielectric_constant": 5.463, "refractive_index": 2.047, "bulk_modulus_gpa": 4.554, "shear_modulus_gpa": 3.877, "electronic_dielectric_constant": 4.194, "hse06_gap_between_levels_at_gamma_ev": 2.674, "failures": [], "structure_from_the_learned_potential": {"cubic_cell_side_angstrom": 14.359, "positions_angstrom": {"Ge": [[10.367, 1.186, 9.605], [3.481, 0.936, 4.585], [11.937, 4.282, 8.892], [4.29, 2.972, 2.67], [0.356, 8.724, 1.887], [0.713, 1.175, 13.38], [7.03, 10.958, 13.289], [5.258, 2.955, 9.589], [11.15, 6.487, 11.848], [14.019, 10.962, 9.86], [12.475, 11.199, 3.431], [13.69, 1.923, 1.848], [1.316, 12.259, 12.424], [5.188, 5.608, 2.131], [3.024, 0.381, 10.527], [8.473, 13.526, 0.649], [12.782, 0.232, 4.474], [11.874, 7.848, 3.701], [9.514, 13.05, 12.0], [12.306, 6.856, 0.14], [4.318, 5.816, 8.59], [5.73, 11.379, 6.472], [8.548, 3.001, 8.472], [7.688, 7.672, 12.673], [3.429, 13.853, 7.152], [3.571, 8.751, 3.49], [13.451, 12.0, 6.686], [4.208, 8.118, 6.777]], "S": [[11.42, 13.157, 3.435], [13.102, 14.215, 6.631], [5.988, 4.344, 11.175], [8.291, 12.328, 4.706], [10.922, 9.809, 4.191], [4.084, 4.169, 0.8], [6.494, 3.185, 7.726], [8.893, 0.438, 13.239], [8.703, 2.301, 10.588], [4.393, 0.759, 2.531], [13.837, 7.684, 7.041], [0.767, 11.37, 7.981], [3.307, 3.882, 9.015], [4.275, 12.004, 8.034], [2.678, 9.108, 5.511], [11.134, 12.057, 13.166], [11.205, 6.412, 5.258], [6.517, 12.43, 0.523], [10.936, 6.984, 1.892], [12.267, 0.748, 0.536], [7.735, 11.864, 11.362], [11.485, 5.029, 13.517], [3.474, 6.555, 3.239], [9.653, 1.32, 7.497], [11.524, 11.311, 7.643], [0.96, 2.735, 0.612], [7.655, 6.009, 14.176], [5.712, 8.348, 11.752], [1.909, 1.959, 11.681], [8.487, 9.368, 13.866], [0.865, 9.333, 10.801], [2.344, 9.762, 1.929], [2.026, 0.524, 8.546], [5.553, 9.825, 3.403], [3.17, 7.723, 8.741], [8.438, 0.482, 2.467], [12.849, 1.335, 13.018], [7.169, 13.698, 3.589], [2.224, 13.599, 5.282], [4.923, 11.534, 4.322], [13.896, 12.763, 11.16], [12.848, 3.443, 3.243], [0.235, 0.435, 3.24], [10.605, 13.413, 10.108], [11.779, 8.339, 12.911], [12.265, 2.29, 9.899], [5.205, 0.909, 10.388], [14.247, 11.247, 4.757], [6.122, 4.028, 3.411], [7.63, 12.597, 6.612], [11.602, 2.166, 4.288], [5.116, 9.859, 13.029], [12.07, 10.078, 9.196], [11.881, 7.332, 7.02], [6.177, 5.939, 9.894], [4.992, 0.768, 6.221]], "Se": [[14.213, 7.723, 3.935], [13.455, 4.131, 7.016], [1.329, 13.498, 0.05], [6.714, 7.227, 1.417], [0.302, 6.887, 0.361], [4.912, 5.922, 6.317], [10.075, 11.735, 0.716], [3.366, 12.545, 11.29], [9.009, 6.802, 10.888], [13.266, 10.531, 1.273], [6.306, 9.187, 7.033], [9.778, 4.973, 8.128], [12.82, 6.053, 10.207], [2.606, 3.12, 4.337], [0.6, 5.728, 7.639], [1.074, 9.956, 12.909]]}}, "structure_relaxed_by_dft": {"cubic_cell_side_angstrom": 14.494, "positions_angstrom": {"Ge": [[10.427, 1.242, 9.777], [3.427, 0.942, 4.669], [11.972, 4.341, 9.02], [4.208, 3.019, 2.741], [0.365, 8.857, 1.897], [0.727, 1.147, 13.505], [7.271, 11.003, 13.5], [5.306, 2.977, 9.589], [11.275, 6.543, 11.958], [14.163, 11.09, 9.91], [12.614, 11.289, 3.462], [13.901, 1.899, 1.881], [1.317, 12.382, 12.486], [5.139, 5.674, 2.185], [3.039, 0.405, 10.623], [8.628, 13.634, 0.672], [12.944, 0.178, 4.483], [12.013, 7.939, 3.706], [9.734, 13.176, 12.172], [12.474, 6.984, 0.114], [4.333, 5.849, 8.586], [5.708, 11.503, 6.471], [8.613, 3.041, 8.571], [7.789, 7.673, 12.903], [3.425, 13.979, 7.248], [3.575, 8.869, 3.511], [13.589, 12.114, 6.726], [4.175, 8.196, 6.794]], "S": [[11.535, 13.239, 3.499], [13.246, 14.337, 6.659], [6.02, 4.405, 11.16], [8.304, 12.487, 4.709], [11.037, 9.897, 4.18], [3.985, 4.248, 0.879], [6.579, 3.194, 7.744], [8.988, 0.416, 13.377], [8.668, 2.291, 10.685], [4.343, 0.797, 2.612], [14.054, 7.602, 7.039], [0.786, 11.489, 8.017], [3.346, 3.881, 8.973], [4.298, 12.127, 8.1], [2.659, 9.222, 5.533], [11.401, 12.287, 13.358], [11.402, 6.484, 5.284], [6.725, 12.443, 0.63], [11.105, 7.046, 1.879], [12.438, 0.766, 0.573], [8.031, 11.869, 11.574], [11.714, 5.119, 13.642], [3.443, 6.664, 3.302], [9.834, 1.408, 7.626], [11.662, 11.503, 7.728], [1.07, 2.667, 0.643], [7.654, 5.996, 14.398], [5.894, 8.453, 11.903], [1.914, 1.966, 11.797], [8.643, 9.337, 14.108], [0.915, 9.483, 10.849], [2.349, 9.905, 1.952], [2.017, 0.516, 8.65], [5.557, 9.952, 3.422], [3.118, 7.732, 8.743], [8.544, 0.483, 2.49], [12.994, 1.391, 13.198], [7.219, 13.937, 3.617], [2.187, 13.732, 5.397], [4.924, 11.669, 4.325], [14.049, 12.91, 11.202], [13.095, 3.4, 3.336], [0.261, 0.317, 3.227], [10.755, 13.603, 10.244], [11.944, 8.424, 12.968], [12.245, 2.449, 10.222], [5.22, 0.943, 10.454], [14.386, 11.34, 4.791], [6.051, 4.075, 3.468], [7.624, 12.724, 6.598], [11.754, 2.1, 4.2], [5.31, 9.988, 13.159], [12.208, 10.215, 9.231], [12.073, 7.426, 7.025], [6.209, 5.988, 9.87], [4.963, 0.786, 6.297]], "Se": [[14.354, 7.87, 3.953], [13.421, 4.065, 7.113], [1.251, 13.567, 0.014], [6.708, 7.256, 1.473], [0.336, 7.038, 0.354], [4.925, 6.01, 6.311], [10.233, 11.847, 0.683], [3.406, 12.717, 11.428], [9.069, 6.767, 11.111], [13.372, 10.622, 1.278], [6.262, 9.303, 7.048], [9.812, 5.042, 8.263], [12.873, 6.173, 10.243], [2.529, 3.121, 4.433], [0.519, 5.593, 7.731], [1.065, 10.085, 12.97]]}}, "run_times": ["melt and quench on a learned NEP in LAMMPS, and an anneal on PET-MAD-S 1.6, 6 runs (100 atoms): 1,135 to 1,205 s each on 4 vCPUs (AMD EPYC).", "r²SCAN+rVV10 relaxation in VASP, 6 runs (100 atoms): 273 to 602 s each on 16 vCPUs (AMD EPYC, Intel Xeon).", "r²SCAN response to a field in VASP, 4 runs (100 atoms): 980 to 2,597 s each on 16 vCPUs (AMD EPYC, Intel Xeon).", "r²SCAN+rVV10 force constants in VASP, 4 runs (100 atoms): 581 to 702 s each on 16 vCPUs (AMD EPYC, Intel Xeon).", "r²SCAN+rVV10 elastic constants in VASP, 6 runs (100 atoms): 703 to 1,280 s each on 16 vCPUs (AMD EPYC, Intel Xeon).", "HSE06 levels in VASP, 4 runs (100 atoms): 178 to 279 s each on 16 vCPUs (AMD EPYC, Intel Xeon).", "r²SCAN optical spectrum in VASP, 4 runs (100 atoms): 376 to 945 s each on 16 vCPUs (AMD EPYC, Intel Xeon)."]}